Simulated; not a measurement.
{"formula": "KVO3", "space_group": "Pbcm", "property": "the electronic and static permittivities, Born charges and optical vibrations at Γ", "method": {"name": "the dielectric response, starting from the crystal as relaxed in revPBE+D3", "program": "our DFT code", "run_in": "revPBE+D3", "as_run": ["Our DFT code calculated the response to a field and the vibrations at Γ by perturbation theory in revPBE+D3, for the relaxed crystal."], "by_quantity": ["birefringence: revPBE+D3, of the electrons alone, at long wavelengths; in size", "refractive index: revPBE+D3, of the electrons alone, at long wavelengths"], "in_general": "Perturbation theory gives the electronic permittivity and, except in most magnets, the Born charges. Where it can't take the ground state's functional, another stands in. Harmonic vibrations give the ions' part. Against measurements, r²SCAN's electronic permittivity was typically 5% off (HSE06's 2%), at worst 31% high or 66% low, and the top frequency 3%. Across 120 crystals, r²SCAN's static permittivity was typically 4% off below 20, and 21% above. Our DFT code gives the electrons' response and force constants. A repeat uses VASP. Our own scripts take slopes where runs give only forces or Berry phases, impose symmetry and sum rules, find the modes, and apply Gonze and Lee's formulas."}, "notes": ["Our DFT code calculated the response to a field and the vibrations at Γ by perturbation theory in revPBE+D3, for the relaxed crystal."], "values": {"electronic_permittivity": 3.25, "static_permittivity": 11.1, "refractive_index": 1.801, "birefringence": 0.159, "lowest_optical_vibration_at_Γ_in_cm⁻¹": 47, "highest_vibration_at_Γ_without_the_longitudinal_shift_in_cm⁻¹": 970, "highest_vibration_at_Γ_with_the_longitudinal_shift_in_cm⁻¹": 987}, "structure": {"cell": {"a": 5.257, "b": 10.711, "c": 5.7}, "sites": [["K", "4d", 0.058, 0.105, 0.25], ["V", "4d", 0.4755, 0.8397, 0.25], ["O", "4c", 0.4133, 0.25, 0], ["O", "4d", 0.1603, 0.8513, 0.25], ["O", "4d", 0.3939, 0.4793, 0.25]], "relaxed_in": "revPBE+D3", "starting_structure": "a measured one from the Crystallography Open Database"}, "notes_on_the_results": {"notes": ["Electronic permittivity ε∞, with the ions held: 2.94 along a, 3.29 along b and 3.51 along c, with a mean of 3.25. Well below the gap and above the vibrations, the mean gives a refractive index of 1.801, and the birefringence is 0.159.", "Born charges in e, as means over directions: K +1.28 (principal values +1.10, +1.27 and +1.47), V +3.67 (principal values +2.80, +3.62 and +4.59), O1 −2.20 (principal values −4.93, −0.86 and −0.80), O2 −1.32 (principal values −2.35, −0.87 and −0.73), O3 −1.43 (principal values −2.73, −0.87 and −0.69).", "Static permittivity, with the ions free and the cell held: 6.36 along a, 6.24 along b and 20.8 along c, with a mean of 11.1. Of the 7.89 that the ions add to the mean, 4.80 comes from the vibration at 47 cm⁻¹ (kinetic energy 54% K and 39% O) and 0.80 from that at 650 cm⁻¹ (81% O and 19% V). The polar vibrations' mean frequency, weighted by what each adds and taken over inverse squares, is 58 cm⁻¹.", "Optical vibrations at Γ, without the longitudinal shift, run from 47 to 970 cm⁻¹, and number 57. The lowest one's kinetic energy is 54% K and 39% O, and the highest one's 75% O and 25% V. With the field that a long polar wave brings, the highest frequency in any direction is 987 cm⁻¹, and that vibration's kinetic energy is 69% O and 31% V."]}, "run_times": {"this_calculation": ["Our DFT code, revPBE+D3 DFPT Γ-point phonons, permittivity and Born charges with their ground state (20 atoms, 36 k-points, further k-points of its own for the field's response): 32 s on 16 vCPUs (Intel Xeon)."]}}